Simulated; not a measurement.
{"formula": "Nb6Mn5Fe", "space_group": "Immm", "property": "magnetic moments under pressure", "method": {"name": "r²SCAN, from cells of slightly less and more volume with the shape and atoms relaxed, at 0 K", "program": "dft", "known_error": "In our tests of r²SCAN on three strongly magnetic metals, the net moment's fall with pressure was within 12% of the measured one in two of them, but three times too small in YFe₂, and in 29 crystals whose d ln m/d ln V was 1 or more, another meta-GGA found no magnetic order in half, and typically differed by a factor of two in the rest."}, "notes": ["The remaining notes are on the crystal's structure and ground state.", "r²SCAN puts the magnetic metals Cr, Fe and Co too low in energy beside many of their compounds, so one that has been made can seem unstable, most of all where that element is among its competing phases.", "r²SCAN can give a metal moments that are too large, or that the real one lacks, and can choose the wrong order."], "structure": {"cell": {"a": 4.32, "b": 6.108, "c": 12.962}, "sites": [["Nb", "4g", 0, 0.2487, 0], ["Nb", "8l", 0, 0.2506, 0.3328], ["Mn", "2b", 0, 0.5, 0.5], ["Mn", "4i", 0, 0, 0.1669], ["Mn", "4j", 0.5, 0, 0.3334], ["Fe", "2c", 0.5, 0.5, 0]], "relaxed_in": "r²SCAN", "starting_structure": "a calculated one from the Alexandria database"}, "values": {"log_moment_slope_with_log_volume": 2.69, "hydrostatic_bulk_modulus_GPa": 222}, "ground_state": {"method": "r²SCAN", "program": "dft", "energy_above_hull_meV_per_atom": 82, "magnetic_order": "antiferromagnetic"}, "notes_on_the_results": {"notes": ["With 2% less and more volume (steps of 0.02 in ln V), and the shape and atoms relaxed, in the same magnetic order, the pressure changes by +4.63 and −4.27 GPa, which is a bulk modulus of 222 GPa. Each 1% of volume changes a by 0.33%, b by 0.33% and c by 0.33%.", "The integral of the spin density's size, which is 0.22 μB per atom, changes by −5.23% when squeezed and by +5.52% when stretched, so d ln m/d ln V is 2.69."]}, "run_times": {"this_property": ["r²SCAN relaxation in a fixed cell, 7 runs (24 atoms, 288 k-points, spin-polarised): from 2.5 min (2 steps) to 7.8 min (3 steps) on 16 vCPUs (Intel Xeon), summing to 35 min."]}}